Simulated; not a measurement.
{"formula": "Mg17CuZn11", "space_group": "Cm", "property": "electric field gradients and quadrupole couplings", "method": {"name": "r²SCAN", "program": "dft", "known_error": "In our tests on 74 crystals, 83 quadrupole couplings of various elements lay typically 10% from the measured ones, and within 25% four times in five, though small ones can be far off."}, "notes": ["The gradients are for atoms at rest. Vzz is the tensor's principal value of largest size. A coupling is the size of eQVzz/h, for the isotope's tabulated quadrupole moment Q (Stone, IAEA, INDC(NDS)-0833, 2021). A site's number counts its element's sites in the structure's order."], "caution": "Some of these results are doubtful; see the notes after them.", "values": {"sites": {"Mg1": {"Vzz_1e21_V_per_m2": 0.8, "asymmetry": 0.05, "isotope": "25Mg", "quadrupole_coupling_size_MHz": 3.86, "highest_NQR_line_MHz": 1.16}, "Mg2": {"Vzz_1e21_V_per_m2": -0.24, "asymmetry": 0.04, "isotope": "25Mg", "quadrupole_coupling_size_MHz": 1.17, "highest_NQR_line_MHz": 0.352}, "Mg3": {"Vzz_1e21_V_per_m2": 0.44, "asymmetry": 0.56, "isotope": "25Mg", "quadrupole_coupling_size_MHz": 2.14, "highest_NQR_line_MHz": 0.608}, "Mg4": {"Vzz_1e21_V_per_m2": 0.81, "asymmetry": 0.0, "isotope": "25Mg", "quadrupole_coupling_size_MHz": 3.92, "highest_NQR_line_MHz": 1.18}, "Mg5": {"Vzz_1e21_V_per_m2": 0.6, "asymmetry": 0.02, "isotope": "25Mg", "quadrupole_coupling_size_MHz": 2.9, "highest_NQR_line_MHz": 0.87}, "Mg6": {"Vzz_1e21_V_per_m2": 0.52, "asymmetry": 0.3, "isotope": "25Mg", "quadrupole_coupling_size_MHz": 2.49, "highest_NQR_line_MHz": 0.734}, "Mg7": {"Vzz_1e21_V_per_m2": 0.42, "asymmetry": 0.6, "isotope": "25Mg", "quadrupole_coupling_size_MHz": 2.02, "highest_NQR_line_MHz": 0.571}, "Mg8": {"Vzz_1e21_V_per_m2": 0.44, "asymmetry": 0.59, "isotope": "25Mg", "quadrupole_coupling_size_MHz": 2.1, "highest_NQR_line_MHz": 0.594}, "Mg9": {"Vzz_1e21_V_per_m2": 0.96, "asymmetry": 0.24, "isotope": "25Mg", "quadrupole_coupling_size_MHz": 4.63, "highest_NQR_line_MHz": 1.37}, "Mg10": {"Vzz_1e21_V_per_m2": 0.51, "asymmetry": 0.44, "isotope": "25Mg", "quadrupole_coupling_size_MHz": 2.46, "highest_NQR_line_MHz": 0.712}, "Mg11": {"Vzz_1e21_V_per_m2": 0.49, "asymmetry": 0.38, "isotope": "25Mg", "quadrupole_coupling_size_MHz": 2.35, "highest_NQR_line_MHz": 0.685}, "Cu": {"Vzz_1e21_V_per_m2": -1.09, "asymmetry": 0.17, "Vzz_axis": "at 41° to its shortest bond (to Zn)", "isotope": "63Cu", "quadrupole_coupling_size_MHz": 5.81, "highest_NQR_line_MHz": 2.92}, "Zn1": {"Vzz_1e21_V_per_m2": -0.91, "asymmetry": 0.84, "isotope": "67Zn", "quadrupole_coupling_size_MHz": 2.7, "highest_NQR_line_MHz": 0.733}, "Zn2": {"Vzz_1e21_V_per_m2": -1.17, "asymmetry": 0.03, "isotope": "67Zn", "quadrupole_coupling_size_MHz": 3.46, "highest_NQR_line_MHz": 1.04}, "Zn3": {"Vzz_1e21_V_per_m2": -0.52, "asymmetry": 0.59, "isotope": "67Zn", "quadrupole_coupling_size_MHz": 1.54, "highest_NQR_line_MHz": 0.436}, "Zn4": {"Vzz_1e21_V_per_m2": 0.57, "asymmetry": 0.38, "isotope": "67Zn", "quadrupole_coupling_size_MHz": 1.69, "highest_NQR_line_MHz": 0.492}, "Zn5": {"Vzz_1e21_V_per_m2": null}, "Zn6": {"Vzz_1e21_V_per_m2": 0.5, "asymmetry": 0.31, "isotope": "67Zn", "quadrupole_coupling_size_MHz": 1.48, "highest_NQR_line_MHz": 0.436}}}, "structure": {"cell": {"a": 10.146, "b": 14.353, "c": 8.78, "beta": 125.23}, "sites": [["Mg", "2a", 0, 0, 0], ["Mg", "2a", 0.0015, 0, 0.3462], ["Mg", "2a", 0.3163, 0, 0.0541], ["Mg", "2a", 0.3497, 0, 0.6871], ["Mg", "2a", 0.6098, 0, 0.6276], ["Mg", "4b", 0.0199, 0.3015, 0.6595], ["Mg", "4b", 0.0431, 0.3589, 0.3416], ["Mg", "4b", 0.2003, 0.199, 0.028], ["Mg", "4b", 0.331, 0.3304, 0.346], ["Mg", "4b", 0.3451, 0.3443, 0.7346], ["Mg", "4b", 0.4427, 0.1595, 0.9421], ["Cu", "2a", 0.8199, 0, 0.5212], ["Zn", "2a", 0.6389, 0, 0.171], ["Zn", "4b", 0.0924, 0.0915, 0.7046], ["Zn", "4b", 0.1852, 0.1832, 0.528], ["Zn", "4b", 0.2275, 0.4077, 0.978], ["Zn", "4b", 0.2768, 0.0897, 0.3426], ["Zn", "4b", 0.4967, 0.3179, 0.1573]], "relaxed_in": "r²SCAN", "starting_structure": "a calculated one from the Alexandria database"}, "ground_state": {"method": "r²SCAN", "program": "dft", "energy_above_hull_meV_per_atom": 38, "magnetic_order": "none"}, "notes_on_the_results": {"notes": ["In 10²¹ V/m², Vzz comes out as −0.51 (asymmetry 0.80) at Zn5. That isn't given as a value, since it changes much with the k-points.", "At Cu, a coarser mesh of k-points changes the gradient by 23%.", "By Löwdin's projections, Cu's d orbitals hold 9.84 electrons, and dxy + dx²−y² − (dxz + dyz)/2 − dz² is 0.00, with z along the axis of Vzz. These counts move charge from anions to cations, so they compare only between sites with like neighbours, and to about 0.03 electron. A positive imbalance makes Vzz more positive, but uneven p orbitals, which aren't counted, often outweigh it.", "At Mg1, Mg2, Mg3, Mg4, Mg5, Mg6, Mg7, Mg8, Mg9, Mg10, Mg11, Zn1, Zn2, Zn3, Zn4 and Zn6, a coarser mesh of k-points may change the gradient by up to a quarter, or by 0.04 × 10²¹ V/m² where it is small.", "Where the asymmetry is near 1, Vzz's sign and axis say little."]}, "run_times": {"this_property": ["r²SCAN single point with electric field gradients, 2 runs (29 atoms): 46 s (96 k-points) and 93 s (192 k-points) on 16 vCPUs (Intel Xeon).", "r²SCAN single point (29 atoms, 192 k-points): 1.8 min on 16 vCPUs (Intel Xeon).", "Together these used 66 vCPU-minutes."]}}